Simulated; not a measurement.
{"formula": "Sc3ZrFe8", "space_group": "R3m", "property": "magnetocrystalline anisotropy and orbital moments", "method": {"name": "r²SCAN with spin–orbit coupling, in the projected form, by second variation, summed by tetrahedra, without the spins' canting", "program": "dft", "known_error": "On 20 ferromagnetic metals in our tests, given their measured structures and orders, it had the measured easy direction for 16 and the anisotropy constant within a factor of two for 10, but another order can reverse its sign. r²SCAN has no unique form for spins that can tilt. On 60 random magnets with small cells, in the DFT code but with smearing, older PAW data and coarser k-meshes, the spin–orbit part in its multicollinear form, which we trust less, differed from the projected form's by a median of 21%, and had the other sign for 6."}, "notes": ["The anisotropy is for 0 K, and includes the dipolar energy. We haven't tested the orbital moments against measurements.", "An element's sites are numbered as they come in the structure.", "The remaining notes are on the crystal's structure and ground state.", "r²SCAN can give a metal moments that are too large, or that the real one lacks, and can choose the wrong order."], "caution": "Some of these results are doubtful; see the notes after them.", "values": {"anisotropy_constant_MJ_per_m3": 0.011, "anisotropy_energy_meV_per_magnetic_atom": 0.0016, "easy_axis": "c", "direction_is_clear_of_the_k_point_error": false, "spin_magnetisation_T": 0.9, "orbital_moments_μB": {"spins along c": {"Sc1": -0.003, "Sc2": -0.003, "Sc3": -0.002, "Zr": -0.02, "Fe1": 0.038, "Fe2": 0.034, "Fe3": 0.044, "Fe4": 0.042}, "spins along a": {"Sc1": -0.001, "Sc2": -0.003, "Sc3": -0.004, "Zr": -0.02, "Fe1": 0.044, "Fe2": 0.044, "Fe3": 0.04, "Fe4": 0.04}}}, "structure": {"cell": {"a": 4.989, "c": 24.437}, "sites": [["Sc", "3a", 0, 0, 0], ["Sc", "3a", 0, 0, 0.1241], ["Sc", "3a", 0, 0, 0.4981], ["Zr", "3a", 0, 0, 0.6239], ["Fe", "3a", 0, 0, 0.3116], ["Fe", "3a", 0, 0, 0.8115], ["Fe", "9b", 0.1663, 0.8337, 0.8948], ["Fe", "9b", 0.1665, 0.8335, 0.3947]], "relaxed_in": "r²SCAN", "starting_structure": "a calculated one from the Alexandria database"}, "ground_state": {"method": "r²SCAN", "program": "dft", "energy_above_hull_meV_per_atom": 0, "magnetic_order": "ferrimagnetic"}, "notes_on_the_results": {"notes": ["Spin–orbit coupling is added to the collinear state by second variation. In r²SCAN the spin moments within atomic spheres are Sc1 −0.69, Sc2 −0.73, Sc3 −0.72, Zr −0.89, Fe1 2.49, Fe2 2.50, Fe3 2.49, Fe4 2.49 μB. The magnetic atoms are taken to be those of Fe1, Fe2, Fe3 and Fe4.", "The easy axis comes out as c. Spins at right angles to it, along a, cost 0.0016 meV per magnetic atom more, so K = 0.0114 MJ/m³, to within about 0.0080 from the k-points and how they are summed. K is too near its error, so which direction is easier isn't settled.", "In meV per magnetic atom, the energy along a less that along c is made of +0.0010 from spin–orbit coupling in second variation with smearing, +0.0005 from removing the smearing and +0.0001 from the dipolar fields between the atoms (without a sample's shape). Half the change in each element's spin–orbit energy is Sc +0.0002, Zr +0.0012, Fe −0.0002. That splits what two elements cause together equally between them, and would add up to the first part if second order were exact.", "Orbital moments are means over a site's atoms, projected on orthogonalised (Löwdin) atomic orbitals, in second variation, and positive where parallel to the atom's spin.", "The anisotropy field 2|K|/M would be 0.0318 T and the hardness 0.13, but no field, magnetic hardness or energy product is given as a value, since K's sign isn't settled.", "The dipolar part is summed over the spin density of the run without spin–orbit coupling. It leaves out each atom's field on itself, taking an atom to be all the points that lie nearest to it.", "In its projected form, r²SCAN sees the spin density only along the direction that is being tested, so a tilt of the spins away from that direction has no exchange field. Symmetry lets the spins cant when they lie along some of these directions. The projected form leaves out the energy of that canting, which can exceed the whole anisotropy, and reverse its sign.", "The finest k-mesh has 2,048 points. The directions' energies are summed on it by tetrahedra, which have no smearing but converge more slowly with the k-mesh. The density, the spin and orbital moments and the elements' shares have a Gaussian smearing of 0.1 eV. The PAW data and the cutoff, of 561 eV, are the defaults of the DFT code."]}, "run_times": {"this_property": ["r²SCAN single point (12 atoms, 256 k-points, spin-polarised): 39 s on 4 vCPUs (Intel Xeon).", "NumPy and SciPy, dipolar sum over the spin density: 6 s on 4 vCPUs (Intel Xeon).", "r²SCAN single point with force-theorem magnetic anisotropy, continued from the converged state (12 atoms, 256 k-points, 2,048-point k-mesh for the non-self-consistent bands, spin-polarised): 8.4 min on 4 vCPUs (Intel Xeon).", "Together these used 37 vCPU-minutes."]}}